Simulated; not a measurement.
{"material": "amorphous SiO₂/largely crystalline HfO₂ with an oxide layer of 50% Lu and 50% Tl", "family": "dipole layers between amorphous silica and largely crystalline hafnia", "design": {"dopant": "Tl", "codopant": "Lu", "share": 50}, "added_cations_1e14_per_cm2": {"Lu": 3.63, "Tl": 3.63}, "method": "Learned potentials made this structure. NEP89 quenched the two films, and PET-MAD relaxed them, and then, with every mass set to 25 u, melted the middle of the stack at 5000 K, held it at 3200 K for 4.5 ps, cooled it to 1400 K in 9 ps and then to 100 K, and relaxed it. r²SCAN at 500 eV (PAW, Γ point, dipole correction) then relaxed it for up to 12 steps, towards 0.12 eV/Å. Atoms tagged 0 stayed where the potentials put them, and those tagged 2 moved as one body. The undoped stacks' and crystalline oxides' values were calculated beforehand in the DFT code, with the same PAW files. A threshold shift is the vacuum step of a blank, which is the same stack with a layer of HfO₂, less this stack's.", "check_against_measurements": "This method missed its check: for six elements, differences between mean shifts were 0.32 V off, where 0.25 was allowed and predicting no change gives 0.44. That supports a large change's direction, and not its size. The other quantities are unchecked. No measured shift was compared for Lu. No measured shift was compared for Tl.", "limits": "There is no silicon channel, gate metal or fixed charge, and the layer was put at the interface by hand. The potentials have no explicit long-range electrostatics. PET-MAD's energies favour large dipoles more than r²SCAN's do, so it probably exaggerates differences between layers. The slab's free faces can set its gap. The melt's height is fixed by an assumed volume for each oxide, which the added thickness mostly repeats.", "note": "This is one small glass. Its step scatters from glass to glass by 0.6 to 1.2 V, depending on the layer, so only the mean of many is a prediction. A state's shares are as the DFT code divides it among the atoms, and another division would give other shares.", "zero_of_the_shifts": "The blank only adds HfO₂ to HfO₂, which should shift nothing, yet its vacuum step lies 0.26 ± 0.05 V from that of the stack with no layer, for an unknown cause. So the zero of these shifts is unsure by about that much, and those from the blank were mostly more negative than the measured ones.", "threshold_shift_of_all_cells_V": {"mean": -0.734, "standard_error": 0.084, "cells": 125, "mean_from_the_stack_with_no_layer": -0.454}, "r2SCAN": {"vacuum_step_hafnia_less_silica_eV": -1.302, "slab_gap_eV": 3.644, "highest_filled_state_shares": {"O": 0.63, "Si": 0.03, "Hf": 0.01, "Lu": 0.01, "Tl": 0.33}, "lowest_empty_state_shares": {"O": 0.45, "Si": 0.0, "Hf": 0.54, "Lu": 0.0, "Tl": 0.0}, "threshold_shift_V": 0.848, "largest_force_left_eV_per_angstrom": 0.073, "dopants": {"Lu": {"effective_coordination_number": 5.26, "oxygen_bond_angstrom": 2.214, "share_of_its_oxygens_on_Si": 0.35, "share_of_its_oxygens_on_Hf": 0.65}, "Tl": {"effective_coordination_number": 4.44, "oxygen_bond_angstrom": 2.773, "share_of_its_oxygens_on_Si": 0.89, "share_of_its_oxygens_on_Hf": 0.22}}, "Si_O_Si_bridges": 42, "oxygens_on_one_Si": 12, "O_O_bonds": 0}, "structure_from_the_learned_potentials": {"cell_angstrom": [10.5, 10.5, 30.0], "elements": "O O Si Si Si O O O Si O O Si O O Si O Si O Si Si O O O O O Si O Si O O O O Si O Si Si O O Si O O O O Si O O O O O O Si O O Si O O O O O O Si O Si O Si Si O O O Si Si O O O O O O O Hf O O Hf O Hf O Hf Hf O Hf O Hf Hf O O Hf O O O Hf O O O O O O Hf O O Hf O O Hf O O Hf O Hf O Hf O Hf Hf Hf O Hf O Hf O O O Hf O O O O O O O O O Hf O O Hf Lu O Lu O O O O Tl Lu O O Tl Tl Tl Lu O", "tags": "1110001110011001101110100001111000000010001001111010111100111110101110002211112111212211122112112221222112211121111121111221221112121211221111121111111111111111", "positions_angstrom": [[5.853, 9.277, 15.158], [9.3, 0.702, 10.968], [2.212, 6.735, 11.478], [5.177, 0.056, 7.196], [10.236, 8.836, 7.581], [8.065, 0.122, 8.895], [2.612, 2.394, 13.295], [3.615, 0.777, 10.568], [6.087, 0.305, 12.534], [1.141, 4.42, 7.975], [4.697, 5.555, 6.015], [3.301, 1.046, 13.799], [7.649, 0.374, 13.079], [2.021, 5.082, 5.61], [1.091, 3.98, 6.409], [1.406, 10.252, 10.822], [5.24, 7.824, 14.809], [6.965, 6.523, 7.158], [9.016, 9.956, 9.992], [4.738, 4.056, 9.623], [1.51, 6.393, 10.007], [5.476, 10.496, 8.759], [8.332, 6.664, 9.575], [4.266, 1.364, 6.796], [8.49, 2.088, 7.166], [3.159, 6.142, 6.141], [2.283, 10.496, 5.825], [5.06, 1.059, 9.916], [2.223, 5.38, 12.362], [1.366, 2.366, 10.515], [6.249, 7.248, 10.855], [9.384, 10.019, 6.786], [2.674, 8.983, 6.339], [4.204, 9.258, 6.916], [2.622, 1.268, 6.809], [8.585, 3.684, 6.822], [8.774, 4.814, 8.002], [2.877, 6.382, 7.728], [2.086, 1.036, 10.031], [6.706, 0.15, 6.589], [2.934, 7.616, 5.457], [1.292, 8.655, 7.17], [10.313, 9.932, 12.974], [8.154, 0.487, 7.317], [1.854, 2.555, 6.23], [8.3, 8.874, 10.953], [3.192, 4.527, 9.542], [5.447, 9.376, 12.123], [5.427, 4.328, 11.037], [9.471, 7.399, 7.389], [9.02, 5.816, 13.508], [7.084, 4.106, 6.231], [8.513, 6.472, 12.101], [9.238, 0.633, 12.598], [6.171, 1.113, 11.105], [5.577, 7.15, 13.342], [10.009, 3.853, 5.976], [5.543, 4.683, 8.379], [3.717, 7.386, 11.351], [1.348, 7.95, 12.176], [7.852, 7.326, 10.937], [9.558, 6.952, 14.5], [1.258, 9.573, 12.279], [2.164, 1.002, 8.368], [5.175, 7.798, 11.909], [2.068, 5.464, 8.791], [9.826, 2.03, 13.112], [4.943, 2.493, 9.23], [4.914, 1.026, 13.424], [8.352, 6.4, 8.021], [6.032, 5.204, 6.905], [10.206, 9.215, 9.162], [9.39, 3.301, 22.899], [1.884, 10.162, 22.28], [9.933, 1.732, 21.038], [7.743, 4.456, 20.984], [7.522, 3.447, 18.654], [10.132, 6.968, 18.629], [3.327, 8.562, 22.728], [5.789, 6.789, 15.906], [7.609, 9.096, 20.829], [8.565, 1.842, 19.383], [9.969, 8.645, 24.543], [5.936, 3.788, 21.472], [1.915, 1.567, 24.205], [3.096, 1.525, 22.542], [2.672, 9.329, 15.628], [5.107, 5.671, 21.616], [3.386, 1.435, 19.168], [4.144, 3.344, 22.694], [8.701, 1.382, 22.694], [0.636, 0.008, 20.571], [0.186, 8.553, 20.463], [6.825, 4.718, 23.439], [5.937, 10.336, 21.522], [9.636, 0.048, 19.158], [9.781, 6.995, 22.657], [7.227, 7.708, 24.47], [5.952, 6.582, 23.518], [4.704, 1.152, 17.746], [9.895, 10.137, 22.403], [1.52, 3.517, 22.405], [1.996, 8.613, 24.358], [7.158, 1.726, 21.234], [3.976, 9.081, 17.137], [0.641, 6.888, 24.118], [1.738, 6.777, 22.42], [2.343, 6.672, 18.595], [6.117, 7.352, 20.494], [2.51, 5.038, 20.609], [1.907, 4.992, 24.428], [3.518, 8.363, 18.911], [8.177, 8.796, 17.418], [7.632, 6.903, 19.374], [6.01, 2.7, 17.65], [8.437, 5.576, 16.875], [8.734, 5.205, 22.659], [7.698, 5.06, 14.116], [1.011, 3.479, 20.314], [10.17, 4.727, 13.235], [1.133, 6.774, 20.277], [3.038, 5.138, 22.719], [0.527, 3.35, 24.099], [4.826, 6.698, 19.071], [8.397, 8.505, 23.065], [9.911, 1.385, 24.386], [8.896, 8.559, 19.27], [10.364, 5.194, 20.706], [6.788, 3.059, 15.908], [7.394, 10.298, 23.062], [3.765, 4.976, 18.757], [9.931, 5.176, 24.439], [4.984, 3.59, 19.701], [5.411, 8.353, 22.281], [7.438, 6.856, 22.091], [2.937, 8.097, 20.826], [3.957, 6.728, 23.78], [4.322, 10.486, 22.966], [0.984, 8.629, 16.19], [5.325, 9.192, 19.684], [6.83, 5.104, 15.882], [2.305, 10.216, 19.155], [1.977, 1.688, 20.771], [0.703, 10.235, 23.992], [1.029, 3.343, 12.309], [3.589, 7.833, 14.725], [6.159, 9.793, 17.191], [4.526, 1.178, 20.797], [7.259, 0.981, 18.077], [2.463, 10.126, 13.295], [2.441, 3.241, 18.745], [1.686, 5.834, 14.806], [8.806, 5.134, 19.009], [3.097, 0.776, 15.376], [10.065, 3.174, 18.916], [9.411, 2.78, 15.441], [4.655, 4.317, 13.258], [7.805, 3.612, 10.9], [9.664, 7.534, 16.462], [4.949, 4.46, 17.217]]}, "structure_after_r2SCAN": {"cell_angstrom": [10.5, 10.5, 30.0], "elements": "O O Si Si Si O O O Si O O Si O O Si O Si O Si Si O O O O O Si O Si O O O O Si O Si Si O O Si O O O O Si O O O O O O Si O O Si O O O O O O Si O Si O Si Si O O O Si Si O O O O O O O Hf O O Hf O Hf O Hf Hf O Hf O Hf Hf O O Hf O O O Hf O O O O O O Hf O O Hf O O Hf O O Hf O Hf O Hf O Hf Hf Hf O Hf O Hf O O O Hf O O O O O O O O O Hf O O Hf Lu O Lu O O O O Tl Lu O O Tl Tl Tl Lu O", "tags": "1110001110011001101110100001111000000010001001111010111100111110101110002211112111212211122112112221222112211121111121111221221112121211221111121111111111111111", "positions_angstrom": [[5.804, 9.102, 15.354], [9.265, 0.675, 10.985], [2.16, 6.705, 11.487], [5.177, 0.056, 7.196], [10.236, 8.836, 7.581], [8.065, 0.122, 8.895], [2.537, 2.309, 13.355], [3.604, 0.758, 10.56], [6.036, 0.279, 12.554], [1.141, 4.42, 7.975], [4.697, 5.555, 6.015], [3.24, 0.956, 13.847], [7.604, 0.327, 13.094], [2.021, 5.082, 5.61], [1.091, 3.98, 6.409], [1.392, 10.23, 10.828], [5.148, 7.699, 14.897], [6.965, 6.523, 7.158], [9.002, 9.937, 9.992], [4.738, 4.056, 9.622], [1.499, 6.395, 9.994], [5.476, 10.496, 8.759], [8.288, 6.632, 9.589], [4.266, 1.364, 6.796], [8.49, 2.088, 7.166], [3.159, 6.142, 6.141], [2.283, 10.496, 5.825], [5.048, 1.05, 9.919], [2.13, 5.337, 12.348], [1.359, 2.342, 10.541], [6.203, 7.236, 10.893], [9.384, 10.019, 6.786], [2.674, 8.983, 6.339], [4.204, 9.258, 6.916], [2.622, 1.268, 6.809], [8.585, 3.684, 6.822], [8.774, 4.814, 8.002], [2.877, 6.382, 7.728], [2.074, 1.014, 10.034], [6.706, 0.15, 6.589], [2.934, 7.616, 5.457], [1.292, 8.655, 7.17], [10.273, 9.889, 12.968], [8.154, 0.487, 7.317], [1.854, 2.555, 6.23], [8.281, 8.843, 10.938], [3.192, 4.524, 9.534], [5.396, 9.348, 12.161], [5.424, 4.327, 11.039], [9.471, 7.399, 7.389], [8.908, 5.765, 13.566], [7.084, 4.106, 6.231], [8.414, 6.468, 12.171], [9.193, 0.586, 12.612], [6.134, 1.088, 11.131], [5.511, 7.125, 13.398], [10.009, 3.853, 5.976], [5.543, 4.683, 8.379], [3.674, 7.337, 11.408], [1.289, 7.916, 12.174], [7.807, 7.302, 10.954], [9.452, 6.859, 14.612], [1.227, 9.542, 12.282], [2.164, 1.002, 8.368], [5.128, 7.77, 11.957], [2.068, 5.464, 8.791], [9.785, 1.976, 13.144], [4.952, 2.49, 9.245], [4.862, 0.972, 13.47], [8.352, 6.4, 8.021], [6.032, 5.204, 6.905], [10.206, 9.215, 9.162], [9.339, 3.071, 23.089], [1.833, 9.932, 22.47], [9.886, 1.51, 21.233], [7.698, 4.214, 21.163], [7.469, 3.247, 18.806], [10.094, 6.783, 18.77], [3.275, 8.332, 22.919], [5.606, 6.557, 15.934], [7.553, 8.868, 21.028], [8.496, 1.642, 19.573], [9.917, 8.416, 24.734], [5.89, 3.555, 21.66], [1.863, 1.337, 24.395], [3.044, 1.296, 22.732], [2.626, 9.238, 15.792], [5.064, 5.447, 21.81], [3.354, 1.237, 19.367], [4.093, 3.114, 22.885], [8.65, 1.153, 22.884], [0.594, -0.216, 20.754], [0.14, 8.328, 20.664], [6.774, 4.488, 23.63], [5.889, 10.099, 21.721], [9.565, -0.174, 19.375], [9.73, 6.766, 22.848], [7.176, 7.479, 24.66], [5.901, 6.352, 23.709], [4.649, 0.974, 17.921], [9.844, 9.907, 22.594], [1.468, 3.288, 22.596], [1.944, 8.384, 24.549], [7.106, 1.5, 21.422], [3.89, 8.898, 17.316], [0.59, 6.658, 24.309], [1.687, 6.548, 22.61], [2.298, 6.458, 18.776], [6.064, 7.117, 20.684], [2.462, 4.823, 20.799], [1.856, 4.763, 24.618], [3.476, 8.138, 19.09], [8.103, 8.59, 17.629], [7.609, 6.672, 19.606], [5.981, 2.512, 17.763], [8.34, 5.454, 17.014], [8.683, 4.976, 22.85], [7.604, 4.987, 14.204], [0.957, 3.26, 20.506], [10.055, 4.681, 13.254], [1.092, 6.557, 20.459], [2.987, 4.908, 22.91], [0.475, 3.12, 24.29], [4.779, 6.469, 19.262], [8.346, 8.275, 23.255], [9.859, 1.155, 24.577], [8.85, 8.338, 19.471], [10.315, 4.991, 20.876], [6.752, 2.919, 16.028], [7.343, 10.069, 23.253], [3.716, 4.75, 18.938], [9.88, 4.946, 24.63], [4.926, 3.371, 19.892], [5.36, 8.124, 22.472], [7.386, 6.631, 22.29], [2.894, 7.88, 21.009], [3.905, 6.499, 23.97], [4.271, 10.256, 23.157], [0.914, 8.54, 16.308], [5.292, 8.962, 19.842], [6.761, 4.953, 15.985], [2.273, 10.008, 19.359], [1.934, 1.475, 20.963], [0.651, 10.005, 24.183], [0.971, 3.294, 12.347], [3.502, 7.786, 14.799], [6.092, 9.598, 17.405], [4.486, 0.948, 20.996], [7.209, 0.789, 18.249], [2.425, 10.068, 13.299], [2.385, 3.026, 18.935], [1.576, 5.81, 14.781], [8.768, 4.927, 19.142], [3.048, 0.664, 15.43], [10.008, 2.957, 19.119], [9.402, 2.75, 15.447], [4.618, 4.295, 13.242], [7.808, 3.607, 10.855], [9.6, 7.39, 16.604], [4.893, 4.258, 17.396]]}, "run_times": ["melt and quench of 2 cells with the learned potential PET-MAD, 64 runs (160 atoms): 1,968 to 5,215 s each on 4 vCPUs (AMD EPYC, Intel Xeon).", "r²SCAN relaxation, 125 runs (160 atoms): 128 to 1,288 s each on 16 vCPUs (AMD EPYC, Intel Xeon).", "HSE06 single point, 4 runs (160 atoms): 514 to 918 s each on 16 vCPUs (AMD EPYC, Intel Xeon)."]}